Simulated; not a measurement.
{"formula": "K4Zn2GeSi", "space_group": "Amm2", "property": "elastic stiffness", "method": {"name": "r²SCAN, from the stresses under strains of about 1% with the atoms relaxed, at 0 K", "program": "dft", "known_error": "In our tests of r²SCAN on semiconductors and insulators without moments, the bulk modulus was typically 6% from the measured one (167 crystals), and the shear modulus 4%, mostly too high (57)."}, "notes": ["The constants are the independent ones, in Voigt's notation, with x along a and y in the plane of a and b.", "The first three moduli are a polycrystal's, as Hill's means of Reuss's and Voigt's bounds, and they give the sound speeds and the Debye temperature. The hydrostatic bulk modulus is a single crystal's, in the limit of zero pressure. The minimum conductivity is Cahill's estimate of what vibrations alone would carry in the same solid fully disordered, at high temperature, and isn't the crystal's.", "An elastically stable crystal can still have unstable vibrations."], "caution": "Some of these results are doubtful; see the notes after them.", "values": {"bulk_modulus_GPa": 18.8, "shear_modulus_GPa": 9.8, "young_modulus_GPa": 25.0, "poisson_ratio": 0.28, "elastically_stable": true, "elastic_constants_GPa": {"C11": 29.7, "C12": 6.4, "C13": 19.1, "C22": 39.9, "C23": 7.0, "C33": 35.5, "C44": 4.5, "C55": 21.5, "C66": 7.2}, "density_g_per_cm3": 2.62, "hydrostatic_bulk_modulus_GPa": 18.7, "bulk_modulus_bounds_GPa": [18.7, 18.9], "shear_modulus_bounds_GPa": [8.1, 11.5], "universal_anisotropy_index": 2.1, "bulk_over_shear_modulus": 1.92, "young_moduli_along_x_y_z_GPa": [19.2, 38.2, 23.0], "linear_compressibilities_along_x_y_z_per_TPa": [21.2, 19.4, 13.0], "longitudinal_sound_speed_km_per_s": 3.49, "transverse_sound_speed_km_per_s": 1.93, "mean_sound_speed_km_per_s": 2.15, "debye_temperature_K": 205, "minimum_lattice_thermal_conductivity_W_per_m_K": 0.42}, "structure": {"cell": {"a": 6.067, "b": 10.425, "c": 7.776}, "sites": [["K", "4d", 0, 0.1679, 0], ["K", "4e", 0.5, 0.1685, 0.2875], ["Zn", "4c", 0.2518, 0, 0.6459], ["Ge", "2a", 0, 0, 0.4079], ["Si", "2b", 0.5, 0, 0.878]], "relaxed_in": "r²SCAN", "starting_structure": "a calculated one from the Open Quantum Materials Database"}, "ground_state": {"method": "r²SCAN", "program": "dft", "energy_above_hull_meV_per_atom": 0, "magnetic_order": "none"}, "notes_on_the_results": {"notes": ["The crystal is so anisotropic that its polycrystal's shear modulus, and what follows from that, is only a rough guide.", "The remaining notes are on the crystal's structure and ground state.", "At its size, the gap in r²SCAN is typically 20 to 40% too narrow, by our tests, and can be under half the real one."]}, "run_times": {"this_property": ["r²SCAN relaxation in a fixed cell for the elastic constants, 7 runs (8 atoms, 240 k-points): from 7 s to 33 s (both of those: 3 steps) on 16 vCPUs, summing to 2.0 min."]}}